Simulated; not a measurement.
{"formula": "Ca3CuGe3", "space_group": "C2/m", "property": "relaxed structure and formation energy", "method": {"name": "r²SCAN", "program": "dft", "known_error": "On alloys and other crystals with few anions or none in our tests, it missed measured formation enthalpies by 0.05 eV per atom and volumes by 1.5% on average. Its competing phases and elements may have used any of our builds. Put on one zero, their energies agreed within 0.13 meV per atom in nine of ten, but about one magnetic run in fifty ended in another state."}, "notes": ["A learned potential took the relaxation's first steps, and DFT finished it. No distortion of lower symmetry was looked for, except any that an order of spins or orbitals brings, so the crystal may be unstable against one.", "The hull is built from a list of measured and predicted phases of these elements, in the same method. Most of those were relaxed by a learned potential and then loosely by DFT, which in a few left the potential's cell as it was.", "In our tests the cohesive energies of 22 transition metals missed by 0.4 eV per atom on average, and a compound carries its elements' errors in proportion.", "The states at the Fermi level are averaged over about 0.1 eV.", "A label such as Ca1 counts that element's sites, in the structure's order.", "The formation energy is relative to fcc Ca, fcc Cu and diamond Ge.", "Our list of phases has no other structure of this formula, so none was compared."], "structure": {"cell": {"a": 10.599, "b": 4.41, "c": 14.233, "beta": 110.96}, "sites": [["Ca", "4i", 0.0435, 0, 0.3849], ["Ca", "4i", 0.0982, 0, 0.9203], ["Ca", "4i", 0.2478, 0, 0.2305], ["Cu", "4i", 0.2488, 0, 0.6031], ["Ge", "4i", 0.3691, 0, 0.4577], ["Ge", "4i", 0.3902, 0, 0.9237], ["Ge", "4i", 0.455, 0, 0.7655]], "relaxed_in": "r²SCAN", "before_relaxation": {"source": "a calculated one from the Alexandria database", "space_group": "C2/m", "cell": {"a": 10.685, "b": 4.433, "c": 14.334, "beta": 110.83}, "sites": [["Ca", "4i", 0.0422, 0, 0.3848], ["Ca", "4i", 0.0986, 0, 0.9204], ["Ca", "4i", 0.2478, 0, 0.2304], ["Cu", "4i", 0.2493, 0, 0.6037], ["Ge", "4i", 0.3683, 0, 0.4577], ["Ge", "4i", 0.3896, 0, 0.9237], ["Ge", "4i", 0.4558, 0, 0.7652]]}}, "values": {"formation_energy_eV_per_atom": -0.66, "energy_above_hull_meV_per_atom": 0, "cohesive_energy_eV_per_atom": 3.77, "band_gap_eV": 0.0, "states_at_fermi_level_per_eV_per_atom": 0.24, "unenhanced_sommerfeld_coefficient_mJ_per_K2_per_mol_of_atoms": 0.56, "density_g_per_cm3": 4.29, "volume_Å3_per_atom": 22.19, "magnetic_order": "none", "dimensions_of_bonding": 3, "is_polar": false, "nearest_neighbours_Å": {"Cu–Ge": 2.53, "Ge–Ge": 2.55, "Ca–Ge": 3.02}, "neighbours": {"Ca1": "7 Ge at 3.04 to 3.27 Å, 4 Cu (2 at 3.08, 1 at 3.09 and 1 at 3.16 Å) and 4 Ca (1 at 3.59, 1 at 3.71 and 2 at 3.82 Å)", "Ca2": "7 Ge (1 at 3.08, 4 at 3.10 and 2 at 3.13 Å) and 6 Ca at 3.53 to 3.89 Å", "Ca3": "6 Ge (1 at 3.02, 4 at 3.09 and 1 at 3.13 Å), 2 Cu at 3.23 Å and 6 Ca at 3.53 to 3.83 Å", "Cu": "4 Ge (2 at 2.53, 1 at 2.55 and 1 at 2.79 Å) and 6 Ca at 3.08 to 3.23 Å", "Ge1": "3 Cu (2 at 2.53 and 1 at 2.79 Å), 1 Ge at 2.60 Å and 6 Ca at 3.02 to 3.27 Å", "Ge2": "2 Ge at 2.55 and 2.58 Å (107° apart) and 7 Ca at 3.08 to 3.13 Å", "Ge3": "1 Cu at 2.55 Å, 1 Ge at 2.58 Å (Cu–Ge–Ge 112°) and 7 Ca at 3.08 to 3.13 Å"}, "shortest_distances_of_other_pairs_Å": {"Cu–Cu": 3.68}, "lowest_mixture_of_other_formulas": [{"formula": "CaGe", "space_group": "Cmcm", "share_of_atoms": 0.571, "formation_energy_eV_per_atom": -0.757, "structure_is_from": "the Materials Project"}, {"formula": "CaCuGe", "space_group": "Pnma", "share_of_atoms": 0.429, "formation_energy_eV_per_atom": -0.515, "structure_is_from": "the Materials Project"}], "energy_above_that_mixture_meV_per_atom": -6}, "notes_on_the_results": {"notes": ["The relaxed crystal is itself among the listed phases, one from Alexandria.", "No moments survive from a start with parallel spins.", "Its electrons could fill whole bands, but these overlap the next by at least 1.54 eV."]}, "run_times": {"relaxation_and_ground_state": ["The learned potential PET-MAD, first guess at the structure, which DFT may not use (14 atoms): 12 s on 4 vCPUs (Intel Xeon).", "r²SCAN single point, 2 runs (14 atoms): 24 s (36 k-points, spin-polarised) and 24 s (120 k-points, light settings) on 4 vCPUs (AMD EPYC).", "r²SCAN single point, 2 runs (14 atoms): 13 s (120 k-points, spin-polarised, light settings) and 15 s (288 k-points) on 16 vCPUs (AMD EPYC).", "r²SCAN relaxation (14 atoms, 144 k-points, 5 steps): 19 s on 16 vCPUs (AMD EPYC).", "r²SCAN single point with band energies (14 atoms, 144 k-points, bands at 232 k-points): 33 s on 16 vCPUs (AMD EPYC).", "Together these used 25 vCPU-minutes."]}}